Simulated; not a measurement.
{"formula": "La2O2S", "space_group": "P-3m1", "property": "relaxed structure and ground state", "method": {"name": "r²SCAN+D4", "program": "dft", "in_general": "The crystal is relaxed with density functional theory in a plane-wave PAW code, using r²SCAN+D4, with spin. That is r²SCAN, a meta-GGA functional, with the D4 correction for dispersion forces. DFT starts from a learned potential's guess (PET-MAD or PET-OMat) where that lies near the starting structure, and from the starting structure too where the guess goes far. A few collinear magnetic orders are tried wherever a moment survives, and the relaxation keeps the starting symmetry unless such an order lowers it. All this is at 0 K, for perfectly ordered crystals, without zero-point energy, spin–orbit coupling or a Hubbard U. D4 adds an attraction between pairs of atoms, whose strength goes by their elements, their numbers of neighbours and their estimated charges, and a term for triples. For many elements the pairs' strength can change abruptly with the number of neighbours, which put steps of up to 40 meV per atom in the energies of their measured crystals as we scaled the cells. Such steps turned up with Be, Na, Mg, K, Ca, Cr, Mn, Fe, Co, Ni, Rb, Sr, Tc, Ru, Pd, In, Sn, Cs, Ba, Eu, Re, Os, Tl and Pb, though seldom with some of them. Smaller ones, of up to about 7 meV per atom, also turned up with some of the other elements, most often Mo and W."}, "values": {"volume_Å3_per_atom": 19.71, "density_g_per_cm3": 5.76, "formation_energy_eV_per_atom": -3.506, "band_gap_eV": 3.4, "least_direct_gap_eV": 3.59, "magnetic_order": "none"}, "structure": {"cell": {"a": 4.048, "c": 6.942}, "sites": [["La", "2d", "1/3", "2/3", 0.2803], ["O", "2d", "1/3", "2/3", 0.6279], ["S", "1a", 0, 0, 0]], "relaxed_in": "r²SCAN+D4", "starting_structure": "a measured one from the Crystallography Open Database", "before_relaxation": {"space_group": "P-3m1", "cell": {"a": 4.049, "c": 6.939}, "sites": [["La", "2d", "1/3", "2/3", 0.2793], ["O", "2d", "1/3", "2/3", 0.6287], ["S", "1a", 0, 0, 0]]}}, "measured": ["Measured at an unlisted temperature: a = 4.049 Å and c = 6.939 Å (Morosin, Acta Crystallographica B 29, 2647, 1973; COD 2106402). The relaxed volume is the same. In the measured cell, the relaxed fractional coordinates put every atom within 0.01 Å of its measured place."], "notes_on_the_results": {"notes": ["Relaxed La₂O₂S: space group P-3m1, 5 atoms in the primitive cell, 19.71 Å³ per atom, 5.76 g/cm³", "Neighbours: La has 4 O (1 at 2.41 and 3 at 2.42 Å) and 3 S at 3.04 Å. O has 4 La (1 at 2.41 and 3 at 2.42 Å). S has 6 La at 3.04 Å. The shortest La–La distance is 3.84 Å.", "Formation energy: −3.506 eV per atom, from double hcp La (space group P6_3/mmc), O₂ molecules and orthorhombic S₈ (space group Fddd).", "Magnetism: no moments survive from a start with parallel spins.", "Band gap (r²SCAN+D4): 3.40 eV, indirect, from A to K. The least direct gap is 3.59 eV, at Γ."]}, "run_times": {"this_calculation": ["r²SCAN+D4 single point, 2 runs (5 atoms): 5 s (144 k-points, spin-polarised) and 6 s (450 k-points) on 4 vCPUs.", "r²SCAN+D4 relaxation (5 atoms, 144 k-points, 5 steps): 5 s on 4 vCPUs (AMD EPYC).", "r²SCAN+D4 single point with band energies, 3 runs (5 atoms, 144 k-points): from 4 s (bands at 9 k-points) to 7 s (bands at 83 k-points) on 4 vCPUs, summing to 16 s.", "Together these used 2.1 vCPU-minutes."]}}